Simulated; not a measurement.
{"formula": "Nb2Te6I", "space_group": "P2_1/c", "property": "electric field gradients and quadrupole couplings", "method": {"name": "r²SCAN+rVV10", "program": "dft", "known_error": "In our tests on 74 crystals, 83 quadrupole couplings of various elements lay typically 10% from the measured ones, and within 25% four times in five, though small ones can be far off."}, "notes": ["The gradients are for atoms at rest. Vzz is the tensor's principal value of largest size. A coupling is the size of eQVzz/h, for the isotope's tabulated quadrupole moment Q (Stone, IAEA, INDC(NDS)-0833, 2021). A site's number counts its element's sites in the structure's order.", "Spin–orbit coupling is left out, which can move the gradients at and beside Te and I. In our tests it moved some heavy elements' by next to nothing, and Bi's in Bi₂Se₃ by over half.", "The remaining notes are on the crystal's structure and ground state.", "Without spin–orbit coupling, a narrow gap in r²SCAN+rVV10 of a compound of Sb, Te, Hg or Tl can be too wide as well as too narrow."], "caution": "Some of these results are doubtful; see the notes after them.", "values": {"sites": {"Nb1": {"Vzz_1e21_V_per_m2": 9.08, "asymmetry": 0.88, "isotope": "93Nb", "quadrupole_coupling_size_MHz": 70.3, "highest_NQR_line_MHz": 10.9}, "Nb2": {"Vzz_1e21_V_per_m2": -3.35, "asymmetry": 0.41, "isotope": "93Nb", "quadrupole_coupling_size_MHz": 25.9, "highest_NQR_line_MHz": 4.26}, "Te1": {"Vzz_1e21_V_per_m2": 50.6, "asymmetry": 0.56}, "Te2": {"Vzz_1e21_V_per_m2": 58.2, "asymmetry": 0.59}, "Te3": {"Vzz_1e21_V_per_m2": 12.7, "asymmetry": 0.29}, "Te4": {"Vzz_1e21_V_per_m2": 49.9, "asymmetry": 0.26}, "Te5": {"Vzz_1e21_V_per_m2": 60.0, "asymmetry": 0.11}, "Te6": {"Vzz_1e21_V_per_m2": 36.6, "asymmetry": 0.27}, "I": {"Vzz_1e21_V_per_m2": 29.2, "asymmetry": 0.92, "Vzz_axis": "towards a neighbouring Nb", "isotope": "127I", "quadrupole_coupling_size_MHz": 486, "highest_NQR_line_MHz": 130}}}, "structure": {"cell": {"a": 9.26, "b": 13.567, "c": 9.673, "beta": 112.33}, "sites": [["Nb", "4e", 0.0244, 0.0247, 0.3686], ["Nb", "4e", 0.3252, 0.5073, 0.3711], ["Te", "4e", 0.0454, 0.0675, 0.9119], ["Te", "4e", 0.1249, 0.6909, 0.2729], ["Te", "4e", 0.1506, 0.1424, 0.6416], ["Te", "4e", 0.2585, 0.6018, 0.0889], ["Te", "4e", 0.4161, 0.5897, 0.6623], ["Te", "4e", 0.4564, 0.1662, 0.0311], ["I", "4e", 0.313, 0.0837, 0.3463]], "relaxed_in": "r²SCAN+rVV10", "starting_structure": "a calculated one from the Materials Project"}, "ground_state": {"method": "r²SCAN+rVV10", "program": "dft", "energy_above_hull_meV_per_atom": 0, "magnetic_order": "none"}, "notes_on_the_results": {"notes": ["By Löwdin's projections, I's p orbital along the axis of Vzz holds 1.62 electrons, and the two across it 1.83 each on average. These counts move charge from anions to cations, so they compare only between sites with like neighbours, and to about 0.03 electron. In our tests such counts followed large changes of a gradient, but not always those of about 10%.", "Where the asymmetry is near 1, Vzz's sign and axis say little.", "The remaining notes are on the crystal's structure and ground state.", "The ground state's band edges weren't searched for again with spin–orbit coupling, so its gap with that may be too wide."]}, "run_times": {"this_property": ["r²SCAN+rVV10 single point with electric field gradients (36 atoms, 40 k-points): 82 s on 16 vCPUs (Intel Xeon).", "r²SCAN+rVV10 single point (36 atoms, 40 k-points): 2.6 min on 16 vCPUs (Intel Xeon).", "Together these used 63 vCPU-minutes."]}}